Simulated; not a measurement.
{"step": "CO2* → CO* + O*", "covered_by": "CO*, 4 in the cell, or 3.9 a nm²", "face": "Ir(111)", "about": "Part of a network of reactions for the thermal atomic layer deposition of Ir on itself. The slab was cut from the crystal at rev-vdW-DF2's lattice (a = 3.859 Å), and is 11.1 Å thick, with its lowest 67% of atoms held. In rev-vdW-DF2's tests of this slab with Cl, CO and an adatom, a finer k-mesh than the energies' moved an energy of adsorption by up to 0.02 eV (1.0%), a wider cell (where the site was the same) by 0.05 eV (2.3%), and more held layers by 0.06 eV (2.9%), where the percentages are of those energies' mean size.", "method": "Plane-wave PAW DFT in our DFT code. rev-vdW-DF2 made the structures and vibrations, from starts that learned potentials proposed, and r²SCAN+rVV10, optB88-vdW and RPBE are single points on those structures. optB88-vdW is close kin to rev-vdW-DF2, so their agreement shows little. RPBE has no dispersion, so it binds large fragments too weakly, to the slab and to each other. A star marks what is adsorbed. Energies are electronic, with no zero-point energy unless they say so. PET-MAD ran with D3 dispersion. The slab is Ir96, with its lowest 64 atoms held, in a cell of 1.03 nm² by 27.5 Å, with a dipole correction. Its k-mesh is 2×2 shifted for structures and 3×3 shifted for energies, which are extrapolated from a Gaussian smearing of 0.2 eV. Each energy had a search for lower electronic states. rev-vdW-DF2's also tested for a magnet, and the other methods have spin only where it found one. In a bond or a structure the slab's atoms are marked (s) and the layer's (l), and z is from the slab's highest atom under the layer alone. Atoms count as bonded within 1.22 times the sum of their covalent radii plus 0.1 Å, and hollows of different stacking aren't told apart. Wavenumbers are with the slab held still, so by the reduced mass the stretch of a bond to one of its atoms is too low, by up to about half where that atom is much the lighter. The layer is held still too, so the stretch of a heavy atom's bond to one of its light atoms can be several times too low. The layer's copies are spectators, and whatever the equation names is added to them. Every structure has that same count, which stay whole on the slab but are arranged anew, and its energy is taken against the layer alone, as its own search arranged it, which needn't be the lowest way. What is added can squeeze the spectators into the rest of a small cell, which can cost more than on a wide face at this coverage. Only a metal atom that is added, bare or in a complex, may bond to spectators, and not if one of its ligands is their like. Any other bond to one counts as another species, and so as another step. Whether such a layer would form, or last at a process's temperature, isn't tested here. Each reactant and product is at its lowest found, in a cell of its own with the whole layer.", "the_layer_alone_in_rev-vdW-DF2": {"copies_by_their_bonds": {"C to 1 Ir": 4}}, "search": "The learned potential PET-MAD began 18 scans and 40 guesses with the bonds half made, tried tops in 64 further arrangements of the spectators, and refined the lowest. DFT tried 3 of its lowest paths, and a lower one may exist. Moves between sites, of the spectators too, are taken to be faster than the step.", "known_errors": ["Against 15 barriers of small molecules on Ru, Rh, Ir and NiAl, derived from measurements (three are those of functionals that match molecular beams, one of them RPBE), the mean absolute error was 0.41 eV (46% of the mean size) in rev-vdW-DF2, 0.50 (55%) in r²SCAN+rVV10, 0.35 (39%) in optB88-vdW and 0.16 (18%) in RPBE. On average rev-vdW-DF2 put the 7 from the gas 0.56 eV (77%) too low, the 5 splittings on the surface 0.29 eV (31%) too low and the 3 recombinations 0.28 eV (22%) too high. In rev-vdW-DF2, 29 differences between them of over 0.2 eV (0.87 on average) were 58% off, and 86% had the right sign. So rev-vdW-DF2 missed our pass mark (0.2 eV and 25%, with differences under 50% off and 85% right in sign). RPBE met it. Trends between faces are barely tested. No measured case had a halogen, a precursor or a large ligand, or was on Mo or a silicide.", "That check is of clean faces. Among spectators only two values were checked, water's binding among O on Ru and CO's barrier to burning among O on Rh (with 0.44 of a layer, against the measured 0.5), and the mean absolute error was 0.18 eV (20% of the mean size) in rev-vdW-DF2, 0.33 (37%) in r²SCAN+rVV10, 0.18 (21%) in optB88-vdW and 0.27 (30%) in RPBE. These are too few for a pass.", "A lower arrangement may exist. A fragment that is no step's reactant has seldom had such a start.", "Of 161 random states and tops on covered faces, a search twice as long from another seed found one lower by over 0.1 eV for 29 (18%), by 1.12 eV at most, and only a higher one for 25. It found one for 1 of the 2 that had none.", "In 14 random cases with no spin in the narrower cells, VASP's r²SCAN+rVV10 gave the saddles' heights over their two ends within 0.008 eV of this program's on average (1.0% of their mean size), and 0.04 eV at worst."], "outcome": "The top is a saddle that was converged on DFT's forces, with a negative curvature along its mode. DFT relaxations from its two sides gave the structures before and after it. Those could stop at 0.05 eV/Å, so either may be a shelf and no true minimum.", "top_above_the_reactants_eV": {"covered": {"rev-vdW-DF2": 0.75, "r²SCAN+rVV10": 0.67, "optB88-vdW": 0.84, "RPBE": 1.36, "range": "0.69 eV, 76% of their mean size (0.17 eV without RPBE)"}, "clean": {"rev-vdW-DF2": 0.49, "r²SCAN+rVV10": 0.42, "optB88-vdW": 0.55, "RPBE": 0.99}}, "top_above_the_free_molecule_eV": {"covered": {"rev-vdW-DF2": 0.57, "r²SCAN+rVV10": 0.39, "optB88-vdW": 0.58, "RPBE": 1.51, "range": "1.12 eV, 147% of their mean size (0.19 eV without RPBE)", "signs": "agree"}, "clean": {"rev-vdW-DF2": 0.32, "r²SCAN+rVV10": 0.16, "optB88-vdW": 0.32, "RPBE": 1.09}}, "top_above_the_products_eV": {"covered": {"rev-vdW-DF2": 1.27, "r²SCAN+rVV10": 1.41, "optB88-vdW": 1.29, "RPBE": 1.31, "range": "0.14 eV, 11% of their mean size (0.14 eV without RPBE)"}, "clean": {"rev-vdW-DF2": 1.28, "r²SCAN+rVV10": 1.42, "optB88-vdW": 1.3, "RPBE": 1.35}}, "reaction_energy_eV": {"covered": {"rev-vdW-DF2": -0.52, "r²SCAN+rVV10": -0.74, "optB88-vdW": -0.45, "RPBE": 0.05, "range": "0.79 eV, 180% of their mean size (0.29 eV without RPBE)", "signs": "differ, but only by RPBE's"}, "clean": {"rev-vdW-DF2": -0.8, "r²SCAN+rVV10": -0.99, "optB88-vdW": -0.75, "RPBE": -0.36}}, "rise_of_the_top_from_the_clean_face_eV": {"rev-vdW-DF2": 0.25, "r²SCAN+rVV10": 0.23, "optB88-vdW": 0.25, "RPBE": 0.42, "range": "0.19 eV, 66% of their mean size (0.02 eV without RPBE)", "signs": "agree"}, "rates": {"about": "By transition-state theory, at kT/h over the highest in free energy of the top and the two sides, with no tunnelling, diffusion or count of equivalent paths. Where two fragments meet, a constant is per site, and is to be multiplied by both coverages. The adsorbate's atoms vibrate harmonically on a rigid slab, with imaginary modes and those under 50 cm⁻¹ raised to that, which understates the entropy of what is loosely bound. They leave out the layer's own vibrations and the entropy of its arrangements.", "°C": [200, 300, 400], "forward": {"rev-vdW-DF2_zero_point_change_to_the_top_eV": -0.06, "rev-vdW-DF2_prefactor_over_the_top_at_300_°C_per_s": "5.8e+10", "log10_rate_constant_per_s": {"rev-vdW-DF2": [3.4, 4.7, 5.6], "r²SCAN+rVV10": [4.3, 5.4, 6.2], "optB88-vdW": [2.5, 3.9, 5.0], "RPBE": [-3.1, -0.7, 1.0], "range": [7.4, 6.1, 5.2], "range_without_RPBE": [1.8, 1.5, 1.2]}}, "backward": {"rev-vdW-DF2_zero_point_change_to_the_top_eV": -0.03, "rev-vdW-DF2_prefactor_over_the_top_at_300_°C_per_s": "3.8e+12", "log10_rate_constant_per_s": {"rev-vdW-DF2": [-0.7, 1.6, 3.3], "r²SCAN+rVV10": [-2.2, 0.4, 2.3], "optB88-vdW": [-0.9, 1.5, 3.2], "RPBE": [-1.1, 1.3, 3.0], "range": [1.5, 1.2, 1.0], "range_without_RPBE": [1.5, 1.2, 1.0]}}, "from_the_gas": {"about": "Of an ideal gas that is trapped at every collision, and then either leaves or takes this step, on 15 sites a nm². It assumes a free way to where the path begins, which may be a ready hole in the layer, so the real chance may be orders of magnitude lower.", "collisions_per_site_and_s_at_10_Pa": [12000.0, 11000.0, 10000.0], "log10_chance_per_collision_if_the_way_in_is_free": {"rev-vdW-DF2": [-9.2, -8.0, -7.2], "r²SCAN+rVV10": [-7.3, -6.5, -5.9], "optB88-vdW": [-9.2, -8.1, -7.3], "RPBE": [-19.2, -16.3, -14.3], "range": [11.9, 9.8, 8.4], "range_without_RPBE": [1.9, 1.6, 1.4]}}}, "in_rev-vdW-DF2": {"apart": {"CO2*": "it lies clear of the slab", "CO*": "C to 1 Ir", "O*": "O to 3 Ir"}, "along_the_path": {"before": {"eV_against_the_top_on_the_structures_mesh": -0.21, "parting_O1–C2_Å": 1.39, "bonded": "O to 2 Ir; C to 1 Ir"}, "top": {"eV_against_the_top_on_the_structures_mesh": 0.0, "parting_O1–C2_Å": 1.79, "bonded": "O to 2 Ir; C to 1 Ir"}, "after": {"eV_against_the_top_on_the_structures_mesh": -1.15, "parting_O1–C2_Å": 3.26, "bonded": "O to 3 Ir; C to 1 Ir"}}, "at_the_top": {"bonds_to_the_slab_Å": {"O1–Ir(s)": [2.07, 2.09], "C2–Ir(s)": [1.97]}, "own_bonds_Å": {"C2–O3": 1.17}, "bader_charge_e": -0.72, "bader_charges_e": {"O1": -0.73, "C2": 1.09, "O3": -1.09}, "work_function_eV": {"the_layer_alone": 5.99, "with_it": 6.27}, "wavenumbers_cm-1": "382i 80 163 264 327 419 487 595 1899", "to_the_nearest_spectators_Å": ["C2–C(l) 3.13", "O1–C(l) 3.70", "O1–C(l) 4.24"], "structure_Å": "O1 0.00 0.00 1.40; C2 0.14 1.76 1.72; O3 0.26 2.00 2.85; Ir(s) 1.33 -0.04 -0.20; Ir(s) -1.35 -0.07 -0.17; Ir(s) 0.02 2.36 -0.15; C(l) -2.93 2.36 1.84; C(l) 2.62 -2.58 1.82; C(l) 4.22 0.12 1.81"}}, "notes": ["In RPBE the reactant lies above the free molecule at this structure, so barriers and rates from that state mean little there."], "run_times": ["a search for a fragment's layers with the learned potential PET-MAD (136 atoms): 3,047 s on 16 vCPUs (AMD EPYC).", "anneals by molecular dynamics, and relaxations with a learned potential, and not DFT (104 atoms): 102 s on one shared H100.", "relaxations with a learned potential, and not DFT (104 atoms): 1 s on one shared H100.", "rev-vdW-DF2 relaxation of a slab in our DFT code, 5 runs (104 atoms): 62 to 162 s each on 16 vCPUs (AMD EPYC, Intel Xeon).", "rev-vdW-DF2 single point on a slab in our DFT code, with a search for lower electronic states, 3 runs (104 to 107 atoms): 61 to 999 s each on 16 vCPUs (AMD EPYC, Intel Xeon).", "a search for a fragment's poses with the learned potential PET-MAD (99 atoms): 203 s on 16 vCPUs (AMD EPYC).", "a search for a step's saddles with the learned potential PET-MAD, 2 runs (99 to 107 atoms): 615 to 1,035 s each on 16 vCPUs (AMD EPYC).", "a search for a fragment's poses among spectators with the learned potential PET-MAD (107 atoms): 430 s on 16 vCPUs (Intel Xeon).", "rev-vdW-DF2 search for a saddle and its ends in our DFT code, with the learned potential PET-MAD choosing the steps (107 atoms): 1,262 s on 16 vCPUs (AMD EPYC).", "r²SCAN+rVV10 single point on a slab in our DFT code, with a search for lower electronic states, 2 runs (104 to 107 atoms): 226 to 308 s each on 16 vCPUs (AMD EPYC).", "optB88-vdW single point on a slab in our DFT code, with a search for lower electronic states, 2 runs (104 to 107 atoms): 69 to 242 s each on 16 vCPUs (AMD EPYC, Intel Xeon).", "RPBE single point on a slab in our DFT code, with a search for lower electronic states, 2 runs (104 to 107 atoms): 55 to 173 s each on 16 vCPUs (AMD EPYC, Intel Xeon).", "rev-vdW-DF2 force constants of an adsorbate by finite differences in our DFT code (107 atoms): 637 s on 16 vCPUs (Intel Xeon)."]}